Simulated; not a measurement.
{"material": "α-In₂Se₃-type Al₂Se₃ (fourfold side down) on α-In₂Se₃-type Al₂Se₃ (fourfold side up), antiparallel", "series": ["One layer on α-In₂Se₃-type Al₂Se₃ (fourfold side up), antiparallel, on a common lattice: the upper layer changes", "α-In₂Se₃-type Al₂Se₃ (fourfold side down) on one layer, antiparallel, on a common lattice: the lower layer changes", "Bilayers of one compound, of α-In₂Se₃'s type, in which one layer is the mirror image of the other: the compound changes"], "method": "Plane-wave PAW DFT in VASP, with static nuclei and a dipole correction, for a free-standing stack. It's relaxed in r²SCAN+rVV10 at 380 eV and 12×12 k-points, and again in each of rev-vdW-DF2, optB86b-vdW and LDA, on that method's own lattice. The lattice is the lone layer's. HSE06-D3(BJ) gives single points on the r²SCAN+rVV10 structures, at 350 eV and 9×9 k-points. Levels are generalised Kohn–Sham ones, on the mesh and the lines of symmetry, or for HSE06 on its mesh and at the main method's edges and valleys. Spin–orbit coupling is left out unless it's named, and starts with spin were tried in r²SCAN+rVV10. Each layer's type of structure is assumed, and it may never have been made in that form. The whole upper layer is shifted along the cell's long diagonal, and at each shift only its mean place in the plane is held. Each stacking keeps its symmetry, which in the hollows is threefold. Barriers and stresses are read from a Fourier series through those energies and slopes. Real bilayers switch by moving their walls, so the barrier gives no coercive field. The FFT grids are set by hand, so that compared runs share them, and VASP warns wherever one is under its accurate size.", "definitions": "In the eclipsed stacking the facing anions lie over each other, and the hollow ones are a third and two thirds of the cell's long diagonal from it. A stacking's letters are its planes' sites from the bottom, with capitals for the anions and a space between layers. Two layers are parallel if the sites run the same way from the first plane of each to its second. The binding energy is against the layers alone on the same lattice, per area of one interface, and a spacing is between the facing planes of atoms. The potential's step is the electrostatic potential in the vacuum above less that below, and so is positive where the dipole points up. An electron's vacuum level is that much higher below than above. The polarisation is the dipole per area, which is ε₀ times the step. The moved electrons are those that cross the middle of a gap as the layers are put together.", "known_errors": ["Against measurements, r²SCAN+rVV10's mean absolute error, as a share of their mean, is 16% for the steps of BN's and four dichalcogenides' parallel stacks of 2 to 6 layers (chiefly Wang et al., arXiv:2108.07659, and Cao et al., arXiv:2407.20303; 14 values, mostly too low; 18% in changes between like cases, with 13 of 16 the right way; mark met); 2.8% for a BN bilayer's steps up to 1.7 GPa (arXiv:2609.30491; 5 values, mostly too high; 13% in changes between like cases, with 10 of 10 the right way; mark met); 6% for the splittings at K between the layers of WSe₂ (2 values; 36% in changes between like cases, with 1 of 1 the right way; mark met); 7% for bilayers' shear modes (10 values, mostly too low; 29% in changes between like cases, with 4 of 4 the right way; mark met); 6% for their breathing modes (7 values, mostly too low; 48% in changes between like cases, with 5 of 5 the right way; mark met); 51% for a shear wall's width in WS₂ (Weston et al., arXiv:1911.12664, who don't define it; 1 value, too high; mark missed); 0.3% for hexagonal layers' lattice constants, against their bulk crystals' (11 values, mostly too high; 2.2% in changes between like cases, with 53 of 53 the right way; mark met); 1.6% for the distances between layers' middles, against their bulk crystals' (13 values, mostly too high; 3.4% in changes between like cases, with 67 of 67 the right way; mark met). The marks are our own, and were set beforehand.", "Barriers and binding energies weren't checked against measurements. In an early sample of these bilayers, the bridge's energy differs from the RPA's by 6% (40 cases, and 30% at worst) in r²SCAN+rVV10, and by 77% (40 cases, mostly above, and 124% at worst) in HSE06-D3(BJ). Neither the RPA nor HSE06-D3(BJ) has its own spacings, on which that energy depends steeply.", "The LDA has no long-range dispersion. Its binding energies in an early sample of bilayers differ from r²SCAN+rVV10's by 34% (144 cases, mostly below, and 50% at worst).", "In an early sample, Quantum ESPRESSO differs from VASP by 7% (47 cases, mostly below, and at worst −9.9 against +1.9 mV) in the step, and 11% (56 cases, mostly below, and 18% at worst) in the bridge's energy. Each such percentage is the sum of the differences' sizes over the sum of the values'. A later case can differ by more than the sample's worst.", "A Janus layer's own step differs between the codes through Quantum ESPRESSO's potentials, which were made for PBE. In one MoSSe layer its step is 11% under VASP's with PseudoDojo's and 5% over with SG15's, while harder potentials move VASP's by under 2%.", "Band edges and gaps weren't checked against measurements. These methods' gaps, HSE06's included, are usually under a free layer's quasiparticle gap.", "Sliding needn't be the easiest way out of a hollow, since a layer of this type can also change into its β form. "], "layers_from_the_bottom": [{"layer": "α-In₂Se₃-type Al₂Se₃ (fourfold side up)", "structure": "of α-In₂Se₃'s type", "r²SCAN+rVV10": {"own_lattice_constant_A": 3.748, "strain_percent": 0.0, "size_of_its_own_step_V": 1.949}}, {"layer": "α-In₂Se₃-type Al₂Se₃ (fourfold side down)", "structure": "of α-In₂Se₃'s type", "r²SCAN+rVV10": {"own_lattice_constant_A": 3.748, "strain_percent": 0.0, "size_of_its_own_step_V": 1.949}}], "symmetry": "The two hollow stackings are each other's mirror images, with the same energy and opposite dipoles. So only the first is listed, and the bridge and the eclipsed stacking have no vertical dipole.", "lattice_constant_A": {"r²SCAN+rVV10": 3.748, "rev-vdW-DF2": 3.765, "optB86b-vdW": 3.761, "LDA": 3.711}, "binding_energy_in_the_lower_hollow_meV_per_A2": {"r²SCAN+rVV10": 14.84, "LDA": 8.23}, "stackings": {"first hollow": {"sites": "AcBbA BcCaB", "spacing_A": {"r²SCAN+rVV10": 3.366, "rev-vdW-DF2": 3.288, "optB86b-vdW": 3.292, "LDA": 3.2}, "potential's_step_mV": {"r²SCAN+rVV10": 7.7, "rev-vdW-DF2": 3.7, "optB86b-vdW": 4.2, "LDA": 7.7, "HSE06-D3(BJ)": 6.4}, "upward_force_left_on_the_upper_layer_eV_per_A_per_cell": {"HSE06-D3(BJ)": -0.081}, "electrons_moved_up_1e12_per_cm2": {"r²SCAN+rVV10": [0.05]}, "rise_of_the_mean_potential_at_the_atoms_between_the_layers_mV": {"r²SCAN+rVV10": 5.3, "rev-vdW-DF2": 0.9, "rev-vdW-DF2 with spin–orbit coupling": 0.9, "optB86b-vdW": 1.5, "LDA": 3.2, "HSE06": 4.8}, "shear_mode_of_rigid_layers_per_cm": {"r²SCAN+rVV10": 12.9, "optB86b-vdW": 13.2, "LDA": 13.1}, "breathing_mode_of_rigid_layers_per_cm": {"r²SCAN+rVV10": 25.6, "rev-vdW-DF2": 26.0, "optB86b-vdW": 26.0, "LDA": 25.1}, "gap_eV": {"r²SCAN+rVV10": 1.9, "rev-vdW-DF2": 1.527, "rev-vdW-DF2 with spin–orbit coupling": 1.469, "optB86b-vdW": 1.537, "LDA": 1.377, "HSE06": 2.272}, "valence_and_conduction_edges_against_the_vacuum_above_eV": {"r²SCAN+rVV10": [-6.848, -4.948], "rev-vdW-DF2": [-6.629, -5.102], "rev-vdW-DF2 with spin–orbit coupling": [-6.568, -5.099], "optB86b-vdW": [-6.59, -5.053], "LDA": [-6.623, -5.246], "HSE06": [-7.104, -4.832]}, "their_places": {"r²SCAN+rVV10": ["0.24 of the way from Γ to M, with 99% and 1% on the layers from the bottom", "M, with 28% and 72% on the layers from the bottom"], "rev-vdW-DF2 with spin–orbit coupling": ["Γ, with 99% and 1% on the layers from the bottom", "M, with 38% and 62% on the layers from the bottom"], "HSE06": ["0.24 of the way from Γ to M, with 99% and 1% on the layers from the bottom", "M, with 33% and 67% on the layers from the bottom"]}}, "bridge": {"sites": "midway between the hollows", "energy_over_the_first_hollow_meV_per_cell": {"r²SCAN+rVV10": 13.1, "LDA": 12.98, "HSE06-D3(BJ)": 22.91}, "spacing_A": {"r²SCAN+rVV10": 3.503, "LDA": 3.325}, "upward_force_left_on_the_upper_layer_eV_per_A_per_cell": {"HSE06-D3(BJ)": -0.086}}, "eclipsed": {"sites": "AcBbA AbBcA", "energy_over_the_first_hollow_meV_per_cell": {"r²SCAN+rVV10": 64.53, "LDA": 53.55, "HSE06-D3(BJ)": 100.91}, "spacing_A": {"r²SCAN+rVV10": 3.986, "rev-vdW-DF2": 3.897, "optB86b-vdW": 3.891, "LDA": 3.878}, "upward_force_left_on_the_upper_layer_eV_per_A_per_cell": {"HSE06-D3(BJ)": -0.07}}}, "sliding_between_the_hollows": {"change_in_the_step_from_the_first_to_the_second_mV": {"r²SCAN+rVV10": -15.4, "rev-vdW-DF2": -7.3, "optB86b-vdW": -8.4, "LDA": -15.3, "HSE06-D3(BJ)": -12.8}, "half_the_change_in_polarisation_pC_per_m": {"r²SCAN+rVV10": 0.068, "rev-vdW-DF2": 0.032, "optB86b-vdW": 0.037, "LDA": 0.068, "HSE06-D3(BJ)": 0.056}, "methods_agree_on_that_change's_sign": "yes", "barrier_from_the_lower_hollow_meV_per_cell": {"r²SCAN+rVV10": 13.12, "LDA": 12.98}, "barrier_from_the_lower_hollow_meV_per_A2": {"r²SCAN+rVV10": 1.079, "LDA": 1.088}, "largest_shear_stress_out_of_the_lower_hollow_MPa": {"r²SCAN+rVV10": 265.0, "LDA": 254.0}}, "lone_wall_between_opposite_domains": {"model": "These are worked out from each method's sliding curve and the layer's stiffness, by the continuum Frenkel–Kontorova model of two flat sheets that share the strain, and not from a cell with a wall in it. A shear wall runs along the slip, and a tensile one across it. The width is the slip over its steepest gradient.", "layer's_C11_and_C12_N_per_m": {"r²SCAN+rVV10": [108.7, 34.4], "rev-vdW-DF2": [98.8, 30.3], "optB86b-vdW": [99.7, 30.5], "LDA": [102.8, 31.6]}, "shear_wall's_energy_eV_per_nm": {"r²SCAN+rVV10": 0.728, "optB86b-vdW": 0.708, "LDA": 0.697}, "shear_wall's_width_nm": {"r²SCAN+rVV10": 5.02, "optB86b-vdW": 4.7, "LDA": 4.84}, "tensile_wall's_energy_eV_per_nm": {"r²SCAN+rVV10": 1.246, "optB86b-vdW": 1.202, "LDA": 1.184}, "tensile_wall's_width_nm": {"r²SCAN+rVV10": 8.58, "optB86b-vdW": 7.98, "LDA": 8.23}}, "r²SCAN+rVV10_along_the_long_diagonal": {"shift_from_the_eclipsed_stacking_A": [0.0, 1.082, 2.164, 2.705, 3.246], "energy_meV_per_cell": [64.53, 37.7, 0.0, 7.63, 13.1], "spacing_A": [3.986, 3.674, 3.366, 3.396, 3.503], "potential's_step_mV": [0.0, 0.8, 7.7, 5.9, 0.0]}, "r²SCAN+rVV10_structure_in_the_first_hollow": {"cell_A": [[3.2459, -1.874, 0.0], [3.2459, 1.874, 0.0], [0.0, 0.0, 30.0]], "fractional_positions": {"Se": "0.0000 0.0000 0.2370; 0.3333 0.3333 0.3301; 0.0000 0.0000 0.4439; 0.3333 0.3333 0.5561; 0.6667 0.6667 0.6699; 0.3333 0.3333 0.7630", "Al": "0.6667 0.6667 0.2772; 0.3333 0.3333 0.4068; 0.6667 0.6667 0.5932; 0.0000 0.0000 0.7228"}}, "run_times": ["r²SCAN+rVV10 relaxation in VASP, 3 runs (5 atoms): 71 to 246 s each on 8 vCPUs (AMD EPYC, Intel Xeon).", "r²SCAN+rVV10 relaxation in VASP, 8 runs (5 to 10 atoms): 211 to 1,814 s each on 16 vCPUs (AMD EPYC, Intel Xeon).", "r²SCAN+rVV10 single point and bands in VASP (10 atoms): 216 s on 16 vCPUs (Intel Xeon).", "r²SCAN+rVV10 single points in VASP (10 atoms): 519 s on 16 vCPUs (AMD EPYC).", "rev-vdW-DF2 relaxation in VASP, 6 runs (5 to 10 atoms): 55 to 224 s each on 8 vCPUs (AMD EPYC).", "rev-vdW-DF2 relaxation in VASP, 3 runs (10 atoms): 285 to 310 s each on 16 vCPUs (AMD EPYC).", "rev-vdW-DF2 single point and bands in VASP (10 atoms): 74 s on 16 vCPUs (AMD EPYC).", "rev-vdW-DF2 single point and bands with spin–orbit coupling in VASP (10 atoms): 283 s on 32 vCPUs (AMD EPYC).", "rev-vdW-DF2 single points in VASP (10 atoms): 544 s on 8 vCPUs (AMD EPYC).", "optB86b-vdW relaxation in VASP, 6 runs (5 to 10 atoms): 52 to 221 s each on 8 vCPUs (AMD EPYC).", "optB86b-vdW relaxation in VASP, 3 runs (10 atoms): 216 to 345 s each on 16 vCPUs (AMD EPYC, Intel Xeon).", "optB86b-vdW single point and bands in VASP (10 atoms): 96 s on 16 vCPUs (AMD EPYC).", "optB86b-vdW single points in VASP (10 atoms): 379 s on 8 vCPUs (AMD EPYC).", "LDA relaxation in VASP, 6 runs (5 to 10 atoms): 27 to 121 s each on 8 vCPUs (AMD EPYC, Intel Xeon).", "LDA relaxation in VASP, 3 runs (10 atoms): 127 to 235 s each on 16 vCPUs (AMD EPYC, Intel Xeon).", "LDA single point and bands in VASP (10 atoms): 63 s on 16 vCPUs (AMD EPYC).", "LDA single points in VASP (10 atoms): 361 s on 8 vCPUs (AMD EPYC).", "HSE06-D3(BJ) single point in VASP, 3 runs (10 atoms): 776 to 1,501 s each on 32 vCPUs (AMD EPYC).", "r²SCAN+rVV10 single points with spin in VASP (10 atoms): 565 s on 16 vCPUs (AMD EPYC).", "r²SCAN+rVV10 single points of the layers, together and alone, in VASP (10 atoms): 202 s on 16 vCPUs (Intel Xeon)."]}